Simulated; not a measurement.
{"formula": "Sr2Pd3InSb4", "space_group": "P-4m2", "property": "orbital make-up of the electronic states", "method": {"name": "r²SCAN+rVV10, with Löwdin's projections of the states", "program": "our DFT code", "known_error": "In our tests on 61 crystals, our DFT code and VASP agreed within 0.05 eV on a centre and 1 point on a share nine times in ten, but another choice of orbitals often changes a share by 10 to 60% of itself, and typically moves a centre by 0.1 eV, or by 0.3 for an early metal's d and 0.7 for a metal's p."}, "notes": ["Our DFT code projects the states on free atoms' orbitals, made orthogonal by Löwdin's method, and our own script averages over energy, so counts and shares are approximate.", "A shell's centre is the mean energy of the middle 80% of its filled states, over all its element's atoms, and its marks are the means around their 10% and 90% points. Its count includes its share of the bonds, so a formally empty shell has one too.", "Energies are from the Fermi level, and states are counted down to −12 eV, or −17 for In 5s, In 5p, Sb 5s and Sb 5p. A shell may have gaps between its marks, so its centre is a mean and needn't be a level. Weight in a distant band can pull a mark far out, and the centre too.", "Densities of states are of both spins, and are converged to about 5%, except beside narrow peaks and in dips. Those at the Fermi level are averaged over about 0.1 eV, so beside a steep edge they take in its tail.", "The rest of the states lies in shells that aren't named, such as most elements' outer s, or in no orbital, as between the atoms. Most metals' empty p shells aren't projected on, so their neighbours' counts and shares take in part of that weight.", "The empty d shell of Sr is projected on for the shares, and not for the counts.", "The d shell of Sr is wide enough to take in part of the neighbours' states, so its weight at the Fermi level can be too high.", "These states are calculated without spin–orbit coupling, which would split In 5p and Sb 5p."], "structure": {"cell": {"a": 4.567, "c": 11.655}, "sites": [["Sr", "2g", 0, 0.5, 0.2581], ["Pd", "1a", 0, 0, 0], ["Pd", "2g", 0, 0.5, 0.6271], ["In", "1b", 0.5, 0.5, 0], ["Sb", "1c", 0.5, 0.5, 0.5], ["Sb", "1d", 0, 0, 0.5], ["Sb", "2g", 0, 0.5, 0.8525]], "relaxed_in": "r²SCAN+rVV10", "starting_structure": "a calculated one from the Alexandria database"}, "values": {"filled_shells": {"Pd 4d": {"electrons_per_atom": 9.5, "centre_eV": -3.24, "lower_mark_eV": -4.8, "upper_mark_eV": -1.6}, "In 5s": {"electrons_per_atom": 1.1, "centre_eV": -6.7, "lower_mark_eV": -10.9, "upper_mark_eV": -2.2}, "In 5p": {"electrons_per_atom": 2.1, "centre_eV": null, "lower_mark_eV": null, "upper_mark_eV": -1.3}, "Sb 5s": {"electrons_per_atom": 1.6, "centre_eV": -9.77, "lower_mark_eV": -11.5, "upper_mark_eV": -3.5}, "Sb 5p": {"electrons_per_atom": 3.7, "centre_eV": -3.46, "lower_mark_eV": -6.2, "upper_mark_eV": -0.8}}, "states_at_the_fermi_level_per_eV_per_atom": 0.35, "mean_states_per_eV_per_atom_in_ranges_from_the_fermi_level": {"−1.5 to 0 eV": 0.45, "−0.3 to 0 eV": 0.41, "0 to 0.3 eV": 0.27, "0 to 1.5 eV": 0.3}, "shares_at_the_fermi_level_percent": {"Sb 5p": 47, "Pd 4d": 26, "Sr 4d": 11, "Sb 5s": 6, "In 5p": 2, "In 5s": 2, "the rest": 6}, "states_at_the_fermi_level_per_eV_per_atom_of_its_element": {"Sr 4d": 0.18, "Pd 4d": 0.31, "In 5s": 0.071, "In 5p": 0.071, "Sb 5s": 0.049, "Sb 5p": 0.41}}, "ground_state": {"method": "r²SCAN+rVV10", "program": "our DFT code", "energy_above_hull_meV_per_atom": 60, "magnetic_order": "none"}, "notes_on_the_results": {"notes": ["Part of In 5p lies far down, among the s bands, which pull its lower mark down to −10.2 eV, and can pull its centre too, which comes out at −4.54 eV, so neither is given as a value.", "Within 1.5 eV of the Fermi level the density of states, per eV and atom and averaged over about 0.1 eV, is highest (0.69) at the lower end of that range. Within 1.5 eV of the Fermi level it is lowest (0.23) at +0.25 eV."]}, "run_times": {"this_property": ["Our DFT code, r²SCAN+rVV10 single point with density of states, 2 runs (10 atoms, 192 k-points, 1,350-point k-mesh for the density of states): 36 to 45 s each on 16 vCPUs (AMD EPYC).", "Of these, the runs added for the analysis of the shells (methods run: r²SCAN+rVV10) used 9.6 vCPU-minutes.", "Of these, the runs added for the analysis of the Fermi level (methods run: r²SCAN+rVV10) used 12 vCPU-minutes.", "A calculation may also rest on runs that weren't added for it."]}}